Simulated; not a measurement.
{"formula": "BiNbO4", "space_group": "C2", "property": "spin–orbit splittings at the band edges", "method": {"name": "r²SCAN with spin–orbit coupling", "program": "dft", "known_error": "In our tests on 11 semiconductors with no atom heavier than tellurium, r²SCAN's split-off energies were typically 5% under the measured ones (in Carrier and Wei, arXiv:cond-mat/0403409), while its gaps are usually too narrow, and its spin splittings have had only one test against measurement (Sakano et al., arXiv:1205.3005)."}, "notes": ["The bands, and so the gap, were made self-consistent with spin–orbit coupling, with no atom moved.", "Coordinates of k are in the reciprocal axes of the conventional cell.", "The remaining notes are on the crystal's structure and ground state.", "With spin–orbit coupling a gap in r²SCAN is usually too narrow, so it needn't be nearer the real one than the gap without."], "caution": "The crystal's structure or ground state is in some doubt; see the notes after the results.", "values": {"r²SCAN_gap_without_the_coupling_eV": 2.91, "r²SCAN_gap_with_the_coupling_eV": 2.76, "valence_top_at": "near k = (0.96, 0, −0.46)", "conduction_bottom_at": "near k = (0.01, 0.12, 0.49)", "valence_spin_splitting_meV": 32, "valence_spin_splitting_coefficient_α_eV_Å": 0.34, "conduction_spin_splitting_meV": 99, "conduction_spin_splitting_coefficient_α_eV_Å": 0.57}, "measured": ["Measured on BiNbO4 (phase not stated): band gap 2.6 eV."], "structure": {"cell": {"a": 6.081, "b": 5.625, "c": 5.816, "beta": 111.22}, "sites": [["Bi", "2a", 0, 0, 0], ["Nb", "2b", 0, 0.3713, 0.5], ["O", "4c", 0.1348, 0.2892, 0.8487], ["O", "4c", 0.2472, 0.0778, 0.4513]], "relaxed_in": "r²SCAN", "starting_structure": "a calculated one from the Alexandria database"}, "ground_state": {"method": "r²SCAN", "program": "dft", "energy_above_hull_meV_per_atom": 105, "magnetic_order": "none"}, "notes_on_the_results": {"notes": ["Without the coupling, neither edge is a threefold level that lies clear of the other bands, so no split-off energy is given.", "Spins at the valence edge: the band's two branches lie 32 meV apart. The edge lies 0.053 Å⁻¹ from the zone-boundary point k = (1, 0, −0.5), where time reversal makes them meet, and 7.8 meV higher than the band there. Near that point they part by 2αk, with a linear coefficient α of 0.34 eV Å roughly along [3 0 −1], 0.06 along [1 0 2], and next to nothing at right angles to both. The spins keep mostly to one axis, along [2 0 3]. Their component along it makes up 97% of their squared length, with each direction of k weighted by its splitting squared. Rashba's pattern makes up 65% of the spins' squared length, with the same weights.", "Spins at the conduction edge: the band's two branches lie 99 meV apart. The edge lies 0.133 Å⁻¹ from the zone-boundary point k = (0, 0, 0.5), where time reversal makes them meet, and 48 meV lower than the band there. Near that point they part by 2αk, with a linear coefficient α of 0.57 eV Å roughly along [1 0 1], 0.45 along [0 1 0], and next to nothing at right angles to both. The edge's offset is partly in a direction with less splitting, and parts the levels only as 0.103 Å⁻¹ would at the largest α. The spins mix Rashba's pattern with Dresselhaus's. Their component along any one axis makes up at most 61% of their squared length, with each direction of k weighted by its splitting squared. Rashba's pattern makes up 19% of the spins' squared length, with the same weights.", "The remaining notes are on the crystal's structure and ground state.", "The crystal lies 105 meV per atom above another structure of this formula, a measured one (COD 1532718) in space group Pnna.", "Without spin–orbit coupling, a wide gap in r²SCAN of an oxide of Bi is typically within about 10% of the measured edge of absorption."]}, "run_times": {"this_property": ["r²SCAN+SOC single point with band energies (6 atoms, 96 k-points, with a search for the band edges over many further k-points): 9 s on 16 vCPUs (AMD EPYC)."]}}